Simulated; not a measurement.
{"formula": "B3N3H3F3", "space_group": "R-3c", "property": "band gap", "method": {"name": "HSE06, without phonons or spin–orbit coupling, but for the values that name the coupling", "program": "dft", "known_error": "In our tests on crystals of molecules or rare-gas atoms, HSE06's gap was 2 to 4.6 eV narrower than our G₀W₀'s and 3.8 narrower than one measured band gap, though 0.3 above one edge of absorption."}, "notes": ["Coordinates of k are in the reciprocal axes of the conventional cell."], "structure": {"cell": {"a": 11.28, "c": 6.506}, "sites": [["B", "18e", 0.1264, 0, 0.25], ["N", "18e", 0.8741, 0, 0.25], ["H", "18e", 0.7845, 0, 0.25], ["F", "18e", 0.2457, 0, 0.25]], "relaxed_in": "r²SCAN+rVV10", "starting_structure": "a calculated one from the Materials Cloud three-dimensional crystals database, as copied in the data set Massive Atomic Diversity"}, "values": {"band_gap_eV": 7.0, "gap_type": "indirect, but nearly direct", "valence_top_at": "zone-boundary point k = (0.5, 0.5, 0)", "conduction_bottom_at": "Γ", "least_direct_gap_eV": 7.03, "least_direct_gap_at": "Γ", "band_gap_with_spin_orbit_eV": 7.0}, "ground_state": {"method": "r²SCAN+rVV10", "program": "dft", "energy_above_hull_meV_per_atom": 101, "band_gap_eV": 5.93, "magnetic_order": "none"}, "notes_on_the_results": {"notes": ["Spin–orbit coupling doesn't change the gap in r²SCAN on this structure, and so is taken not to change HSE06's."]}, "run_times": {"this_property": ["HSE06 single point with band energies (24 atoms, 3×3×3 k-mesh, bands at 3 k-points): 13 s on 16 vCPUs (AMD EPYC).", "r²SCAN single point, 2 runs (24 atoms): 6 s (54 k-points) and 18 s (6×6×6 k-mesh) on 4 vCPUs (Intel Xeon).", "r²SCAN single point with band energies (24 atoms, 54 k-points, bands at 38 k-points): 5 s on 16 vCPUs (Intel Xeon).", "r²SCAN single point with band energies (24 atoms, 54 k-points, bands at 28 k-points): 12 s on 4 vCPUs (Intel Xeon).", "r²SCAN+SOC single point with band energies (24 atoms, 54 k-points, with a search for the band edges over many further k-points): 17 s on 16 vCPUs (Intel Xeon).", "Together these used 12 vCPU-minutes.", "Of these, the runs added for a study of the band edges with spin–orbit coupling (methods run: r²SCAN, r²SCAN+SOC) used 8.3 vCPU-minutes.", "A calculation may also rest on runs that weren't added for it."]}}